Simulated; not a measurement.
{"formula": "CdZnO2", "space_group": "Pmn2_1", "property": "large polarons", "method": {"name": "r²SCAN, by Fröhlich's model and Feynman's solution of it, from the band masses, the Born charges and the vibrations at Γ", "program": "dft", "known_error": "In our tests on six simple semiconductors and halides, the electrons' coupling lay within 20% of the value that follows from measurements in five (listed by Devreese, arXiv:cond-mat/0004497) and was half of it in CuCl (whose measured phonon we took from memory), and holes, edges of d or f bands and compounds of Pb, Bi or Po weren't tested."}, "notes": ["Masses are in electron masses, at the polar phonons' energy from each band edge, and α is the Fröhlich coupling. The model leaves out short-range forces, which can trap a carrier whatever its α.", "The remaining notes are on the crystal's structure and ground state.", "The gap of an oxide of Zn, Cd, In or tetravalent Sn in r²SCAN is often half the real one."], "caution": "Some of these results are doubtful; see the notes after them.", "values": {"electron_frohlich_coupling": 0.341, "electron_polaron_binding_meV": 20, "electron_polaron_mass_m_e": 0.12, "hole_frohlich_coupling": 1.44, "hole_polaron_binding_meV": 87, "hole_polaron_mass_m_e": null, "mean_longitudinal_polar_phonon_meV": 59}, "structure": {"cell": {"a": 3.366, "b": 6.925, "c": 4.734}, "sites": [["Cd", "2a", 0, 0.1399, 0], ["Zn", "2a", 0, 0.6143, 0.0076], ["O", "2a", 0, 0.3991, 0.7321], ["O", "2a", 0, 0.8571, 0.7968]], "relaxed_in": "r²SCAN", "starting_structure": "a calculated one from the Alexandria database"}, "ground_state": {"method": "r²SCAN", "program": "dft", "energy_above_hull_meV_per_atom": 66, "magnetic_order": "none"}, "notes_on_the_results": {"notes": ["ε∞ is 6.35 and ε₀ is 11.7, and 1/ε∞ − 1/ε₀, as a mean over directions, is 0.0716. The longitudinal polar modes that screen most lie at about 60 meV.", "Electrons, at Γ: the conductivity mass is 0.11, and α uses ⟨√m⟩² = 0.098. Summed over the polar modes, α is 0.34, and with a mean phonon of 59 meV the length √(ħ/2mω) is 25.5 Å. The polaron is bound by 20.4 meV, and its mass is 0.12.", "Holes, at Γ: the conductivity mass is 1.8, and α uses ⟨√m⟩² = 1.8, over 2 bands. Summed over the polar modes, α is 1.44, and with a mean phonon of 59 meV the length √(ħ/2mω) is 6.0 Å. The polaron is bound by 87.4 meV, and its mass is 2.3. By direction and band, the masses run from about 0.91 to 3.4 or more, so one mass stands for them only roughly. The band is no ellipsoid, and by a rough estimate its warping could change the polaron's mass by a tenth to a fifth. By another interpolation of the bands, summed over the whole zone with any other valleys, the conductivity mass is about 1.6 or less instead, so the polaron's mass counts as no value.", "Each band within 0.12 eV of an edge is calculated out to 0.4 Å⁻¹ from it, and interpolated smoothly between the calculated directions. The conductivity mass is from the carriers' mean squared speed in those bands, by Boltzmann's weights. Their kT is set to two fifths of the phonons' energy, so that a parabolic band's current would be carried at that energy.", "For the coupling and the range of masses, a band is taken as a parabola in each direction, which understates α and the polaron's mass where it flattens further out. Where it doesn't reach the phonons' energy, the parabola is fitted where it comes nearest to that, and is rough. In the coupling, a split-off band counts by its Boltzmann factor at 300 K, or is left out if it's over 0.04 eV away and flat in some direction. A polaron's mass is the conductivity mass times the factor that Feynman's whole solution gives for the ellipsoid that best fits its band.", "With so narrow a calculated gap, ε∞ and a light band's mass can be far off, and the polarons' values with them.", "The remaining notes are on the crystal's structure and ground state.", "Another structure of this formula, one from Alexandria in space group Pna2_1, lies 25 meV per atom below the crystal."]}, "run_times": {"this_property": ["r²SCAN DFPT Γ-point phonons, permittivity and Born charges with their ground state (8 atoms, 336 k-points, further k-points of its own for the field's response): 91 s on 16 vCPUs (Intel Xeon).", "r²SCAN single point with band energies (8 atoms, 210 k-points, bands at 56 k-points): 25 s on 4 vCPUs (Intel Xeon).", "Together these used 26 vCPU-minutes."]}}